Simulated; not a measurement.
{"formula": "MoZn13", "space_group": "C2/m", "property": "optical response and colour of a metal", "method": {"name": "r²SCAN", "program": "dft", "known_error": "In our tests on 21 metals, its reflectance near 633 nm missed the measured one by 4 percentage points in the median, but by 19 to 28 in copper, TiN and AuAl₂, and in an earlier test by 38 in VN."}, "notes": ["The spectrum is that of independent particles, without local fields or spin–orbit coupling. The free electrons' damping isn't calculated, but taken as 0.1 eV. The transitions between bands are smeared by 0.1 eV, and their lifetimes, which would smooth peaks and dips, are left out.", "A reflectance is a flat surface's at normal incidence, and the colour is that of its mirror reflection in daylight. They and ε are means over polarisations. The film is free-standing and has that mean ε, and the sunlight is AM1.5G. The sphere is far smaller than the wavelength, and a value for a range is a mean over photon energy. The dip is the lowest clear local minimum from 390 to 750 nm, and its place is only rough.", "The lowest plasmon is taken as the first energy at which ε₁ rises through zero with an ε₂ under 2, or under 5 if that zero is sharp. The strongest peak of energy loss can lie far higher. Over 8 eV ε₁ often grazes zero, so the plasmon can be many eV wide, and another zero could have counted. Its energy hasn't been tested against measurement."], "structure": {"cell": {"a": 10.56, "b": 7.752, "c": 5.215, "beta": 100.45}, "sites": [["Mo", "2a", 0, 0, 0], ["Zn", "2c", 0, 0, 0.5], ["Zn", "4i", 0.2339, 0, 0.887], ["Zn", "4i", 0.3795, 0, 0.5396], ["Zn", "8j", 0.0743, 0.2898, 0.8038], ["Zn", "8j", 0.1747, 0.1905, 0.303]], "relaxed_in": "r²SCAN", "starting_structure": "a calculated one from the Open Quantum Materials Database"}, "values": {"unscreened_plasma_energy_of_free_electrons_eV": 3.64, "least_unscreened_plasma_energy_over_polarisations_eV": 3.06, "polarisation_of_plasmon_and_onset": "in the direction in which the crystal conducts best", "lowest_plasmon_eV": 13.62, "interband_onset_eV": null, "reflectance_percent": {"450 nm": 60, "550 nm": 58, "633 nm": 58, "650 nm": 58}, "permittivity_at_633_nm": {"ε1": 5.4, "ε2": 31}, "dip_in_reflectance": {"wavelength_nm": 690, "reflectance_percent": 58}, "interband_ε2": {"0.5 eV": 65, "0.75 eV": 46, "1 eV": 36, "1.25 eV": 34, "1.5 eV": 34, "2 eV": 30, "3 eV": 28, "5 eV": 5.8}, "colour_CIELAB": {"L*": 81, "a*": 1, "b*": -2, "C*": 2}, "sunlight_absorbed_by_an_opaque_piece_percent": 39, "daylight_through_a_10_nm_film_percent": 14, "width_of_hyperbolic_range_eV": 0.0, "absorption_of_a_small_sphere_in_water_um2_per_um3": {"400 to 700 nm": 8.8, "700 to 1350 nm": 3.8}, "mean_interband_ε2_from_800_to_2500_nm": 41}, "ground_state": {"method": "r²SCAN", "program": "dft", "energy_above_hull_meV_per_atom": 22, "magnetic_order": "none"}, "notes_on_the_results": {"notes": ["The free electrons' plasma energy is 3.64 eV (4.4 at 46° from a, 3.3 at 36° from c and 3.1 along b). The plasmon is given for light polarised in the direction in which the crystal conducts best. That polarisation's ε₁ first rises through zero at 1.75 eV, but with an ε₂ of 24 that is too damped to count as a plasmon. The lowest zero that is sharp, or has little loss, is the plasmon at 13.62 eV.", "For light polarised in the direction in which the crystal conducts best, the ε₂ of the transitions between bands is already over 1 at 0.3 eV, the lowest energy that is looked at, so no onset is given. A clear window, in which it stays under 1 just above the plasmon, is looked for only where the plasmon lies under 5 eV.", "At 633 nm, depending on the polarisation, the reflectance runs from 56 to 62%, a contrast of 6 points.", "The absorption of a small sphere of it in water has no strong, clear peak between 0.5 and 5 eV, but rises to 53 μm² per μm³ by 5 eV. The sphere's plasmon needs ε₁ near −3.5 and a small ε₂.", "From 0.39 eV to 1.75 eV, ε₁ is negative for one polarisation and positive for another, and that is the widest of several such stretches. But to count as hyperbolic it has to be larger in size than ε₂ in both, and no such range is 0.05 eV wide. Within that stretch it comes nearest at 0.84 eV, where ε is −16 + 50i at 47° from a and 10 + 32i at 37° from c."]}, "run_times": {"this_property": ["r²SCAN single point with independent-particle optics (14 atoms, 320 k-points, 80-point k-mesh for the optics, 155 bands, k·p interpolation between the k-points): 44 s on 16 vCPUs (AMD EPYC)."]}}